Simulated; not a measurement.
{"formula": "NiSn2", "space_group": "P-1", "property": "optical response and colour of a metal", "method": {"name": "r²SCAN", "program": "dft", "known_error": "In our tests on 21 metals, its reflectance near 633 nm missed the measured one by 4 percentage points in the median, but by 19 to 28 in copper, TiN and AuAl₂, and in an earlier test by 38 in VN."}, "notes": ["The spectrum is that of independent particles, without local fields or spin–orbit coupling. The free electrons' damping isn't calculated, but taken as 0.1 eV. The transitions between bands are smeared by 0.1 eV, and their lifetimes, which would smooth peaks and dips, are left out.", "A reflectance is a flat surface's at normal incidence, and the colour is that of its mirror reflection in daylight. They and ε are means over polarisations. The film is free-standing and has that mean ε, and the sunlight is AM1.5G. The sphere is far smaller than the wavelength, and a value for a range is a mean over photon energy. The dip is the lowest clear local minimum from 390 to 750 nm, and its place is only rough.", "The lowest plasmon is taken as the first energy at which ε₁ rises through zero with an ε₂ under 2, or under 5 if that zero is sharp. The strongest peak of energy loss can lie far higher. Over 8 eV ε₁ often grazes zero, so the plasmon can be many eV wide, and another zero could have counted. Its energy hasn't been tested against measurement.", "The remaining notes are on the crystal's structure and ground state.", "The crystal's structure is within 0.1 Å of space group C2/m.", "r²SCAN puts grey tin, the reference for Sn, about 0.1 eV per atom too far below white tin, the metal (against the real difference in Mehl et al., arXiv:2010.07168). So a metal's formation energy can be about 0.1 eV too high for each Sn atom, as our fit to measured intermetallics also finds, with a wide scatter. That changes its energy above the hull only where elemental Sn is a competing phase."], "structure": {"cell": {"a": 4.08, "b": 5.018, "c": 6.477, "alpha": 76.27, "beta": 71.83, "gamma": 89.89}, "sites": [["Ni", "2i", 0.2163, 0.3377, 0.0693], ["Sn", "2i", 0.1662, 0.8122, 0.1691], ["Sn", "2i", 0.4202, 0.6969, 0.6541]], "relaxed_in": "r²SCAN", "starting_structure": "a calculated one from the Alexandria database"}, "values": {"unscreened_plasma_energy_of_free_electrons_eV": 5.6, "least_unscreened_plasma_energy_over_polarisations_eV": 4.72, "polarisation_of_plasmon_and_onset": "in the direction in which the crystal conducts best", "lowest_plasmon_eV": 14.15, "interband_onset_eV": null, "reflectance_percent": {"450 nm": 58, "550 nm": 60, "633 nm": 66, "650 nm": 67}, "permittivity_at_633_nm": {"ε1": -11, "ε2": 23}, "dip_in_reflectance": {"wavelength_nm": 490, "reflectance_percent": 57}, "interband_ε2": {"0.5 eV": 78, "0.75 eV": 57, "1 eV": 44, "1.25 eV": 40, "1.5 eV": 35, "2 eV": 22, "3 eV": 18, "5 eV": 6.8}, "plasmonic_quality_−ε1/ε2_at_633_nm": 0.47, "colour_CIELAB": {"L*": 82, "a*": 4, "b*": 3, "C*": 5}, "sunlight_absorbed_by_an_opaque_piece_percent": 33, "daylight_through_a_10_nm_film_percent": 21, "width_of_hyperbolic_range_eV": 0.0, "absorption_of_a_small_sphere_in_water_um2_per_um3": {"400 to 700 nm": 13, "700 to 1350 nm": 3.6}, "mean_interband_ε2_from_800_to_2500_nm": 49}, "ground_state": {"method": "r²SCAN", "program": "dft", "energy_above_hull_meV_per_atom": 89, "magnetic_order": "none"}, "notes_on_the_results": {"notes": ["The free electrons' plasma energy is 5.60 eV (6.1 at 20° from b, 5.9 at 6° from a and 4.7 at 38° from c). The plasmon is given for light polarised in the direction in which the crystal conducts best. With the transitions between bands, the lowest plasmon lies at 14.15 eV, where that polarisation's ε₁ rises through zero and ε₂, with the free electrons' part, is 0.48.", "For light polarised in the direction in which the crystal conducts best, the ε₂ of the transitions between bands is already over 1 at 0.3 eV, the lowest energy that is looked at, so no onset is given. A clear window, in which it stays under 1 just above the plasmon, is looked for only where the plasmon lies under 5 eV.", "At 633 nm, depending on the polarisation, the reflectance runs from 62 to 72%, a contrast of 10 points.", "The absorption of a small sphere of it in water has no strong, clear peak between 0.5 and 5 eV, but rises to 65 μm² per μm³ by 5 eV. The sphere's plasmon needs ε₁ near −3.5 and a small ε₂.", "The remaining notes are on the crystal's structure and ground state.", "Another structure of this formula, one built by analogy with a form of PtSn₂, in space group Fm-3m, lies 78 meV per atom below the crystal."]}, "run_times": {"this_property": ["r²SCAN single point with independent-particle optics (6 atoms, 540 k-points, 270-point k-mesh for the optics, 94 bands, k·p interpolation between the k-points): 79 s on 16 vCPUs (Intel Xeon)."]}}